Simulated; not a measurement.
{"formula": "Ba4NiOs2O12", "space_group": "R-3m", "property": "electric field gradients and quadrupole couplings", "method": {"name": "r²SCAN+U (U = 2.4 eV on Ni)", "program": "our DFT code", "known_error": "These runs use our DFT code's usual PAW data, as the ground state did."}, "notes": ["The gradients are for atoms at rest. Vzz is the tensor's principal value of largest size. A coupling is the size of eQVzz/h, for the isotope's tabulated quadrupole moment Q (Stone, IAEA, INDC(NDS)-0833, 2021). A site's number counts its element's sites in the structure's order.", "Spin–orbit coupling is left out, which can move the gradients at and beside Os. In our tests it moved some heavy elements' by next to nothing, and Bi's in Bi₂Se₃ by over half.", "We haven't compared a gradient at Os with measurement, so the known error doesn't cover it.", "The gradients are those of the magnetic state, whose order, uneven filling of the orbitals or slight distortion can give a site a gradient or an asymmetry that the structure's symmetry forbids. Where it makes a site's atoms differ, the largest is given. An NQR line leaves out the hyperfine field of that order, which would split it.", "The gradient at Os depends on how its open d shell is filled, which spin–orbit coupling, left out here, can change. In our tests on four salts of Fe with nearly degenerate d orbitals, the splittings were mostly 1.6 to 3 times too large.", "The remaining notes are on the crystal's structure and ground state.", "The magnetic orders were compared without spin–orbit coupling, which is strong on Os, and can change which is lowest.", "r²SCAN+U can choose the wrong magnetic order, or give one to a crystal that really has none."], "caution": "Some of these results are doubtful; see the notes after them.", "structure": {"cell": {"a": 5.694, "c": 27.623}, "sites": [["Ba", "6c", 0, 0, 0.1304], ["Ba", "6c", 0, 0, 0.2916], ["Ni", "3a", 0, 0, 0], ["Os", "6c", 0, 0, 0.4187], ["O", "18h", 0.1565, 0.8435, 0.4547], ["O", "18h", 0.1591, 0.8409, 0.623]], "relaxed_in": "r²SCAN+U (U = 2.4 eV on Ni)", "starting_structure": "a guess, made by putting other elements into another crystal's structure, and relaxing or resizing it with learned potentials"}, "values": {"sites": {"Ba1": {"Vzz_1e21_V_per_m2": -0.28, "asymmetry": 0.0, "isotope": "137Ba", "quadrupole_coupling_size_MHz": 1.61, "highest_NQR_line_MHz": 0.807}, "Ba2": {"Vzz_1e21_V_per_m2": -1.51, "asymmetry": 0.0, "isotope": "137Ba", "quadrupole_coupling_size_MHz": 8.63, "highest_NQR_line_MHz": 4.32}, "Ni": {"Vzz_1e21_V_per_m2": -0.18, "asymmetry": 0.0, "isotope": "61Ni", "quadrupole_coupling_size_MHz": 0.686, "highest_NQR_line_MHz": 0.343}, "Os": {"Vzz_1e21_V_per_m2": -5.63, "asymmetry": 0.0, "Vzz_axis": "along c", "isotope": "189Os", "quadrupole_coupling_size_MHz": 117, "highest_NQR_line_MHz": 58.6}, "O1": {"Vzz_1e21_V_per_m2": 3.09, "asymmetry": 0.24, "isotope": "17O", "quadrupole_coupling_size_MHz": 1.91, "highest_NQR_line_MHz": 0.567}, "O2": {"Vzz_1e21_V_per_m2": 6.39, "asymmetry": 0.04, "isotope": "17O", "quadrupole_coupling_size_MHz": 3.96, "highest_NQR_line_MHz": 1.19}}}, "ground_state": {"method": "r²SCAN+U", "program": "our DFT code", "energy_above_hull_meV_per_atom": 0, "magnetic_order": "ferromagnetic"}, "notes_on_the_results": {"notes": ["By Löwdin's projections in our DFT code, Os's d orbitals hold 5.51 electrons, and dxy + dx²−y² − (dxz + dyz)/2 − dz² is −0.09, with z along the axis of Vzz. These counts move charge from anions to cations, so they compare only between sites with like neighbours, and to about 0.03 electron. A positive imbalance makes Vzz more positive, but uneven p orbitals, which aren't counted, often outweigh it.", "The gradient at Ni is less sure than the known error says. In our repeats of gradients over 0.3 × 10²¹ V/m² that passed our other checks, our DFT code's and VASP's sizes differed by over a quarter at 17 of 48 sites of Ni, against 4% of the sites of most other elements.", "At Ba1, Ba2, Ni, O1 and O2, a coarser mesh of k-points may change the gradient by up to a quarter, or by 0.04 × 10²¹ V/m² where it is small.", "The remaining notes are on the crystal's structure and ground state.", "The Os ions lie on a symmetry axis and, by a rough count from the net moment, may have their d level partly filled. Uniform strains that split it led to no clearly lower state, but no run started from a Jahn–Teller distortion that alternates from ion to ion. So r²SCAN+U could have missed a gap that needs such a distortion, or an order of the orbitals or charges.", "The electrons with a U may settle in several states, and this is the lowest that a search found in this cell.", "The crystal comes out as a metal with its U, which suits insulators: a U favours moments, and an order of charges or orbitals that would open a gap can be missed."]}, "run_times": {"this_property": ["Our DFT code, r²SCAN+U single point with electric field gradients (19 atoms, 864 k-points, spin-polarised): 76 s on 16 vCPUs (Intel Xeon).", "Our DFT code, r²SCAN+U single point with electric field gradients on a coarser k-mesh as a check (19 atoms, 392 k-points, spin-polarised): 98 s on 4 vCPUs (Intel Xeon).", "Our DFT code, r²SCAN+U single point (19 atoms, 392 k-points, spin-polarised): 57 s on 16 vCPUs (Intel Xeon).", "Together these used 42 vCPU-minutes."]}}